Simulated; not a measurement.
{"step": "cyclo[C(CH2CH3)CH(O)CHCHCHCH]* → PhEt* + O*", "abbreviations": {"PhEt": "ethylbenzene, C8H10"}, "face": "Ru(10-15)", "about": "Part of a network of reactions for the thermal atomic layer deposition of Ru on itself. The slab was cut from the crystal at rev-vdW-DF2's lattice (a = 2.711, c = 4.276 Å), and is 7.2 Å thick, with its lowest 50% of atoms held. It has narrow (0001) terraces, between steps of both close-packed sorts. In rev-vdW-DF2's tests of this slab with Cl, CO and an adatom, a finer k-mesh than the energies' moved an energy of adsorption by up to 0.01 eV (0.6%), a wider cell (where the site was the same) by 0.01 eV (0.6%), and more held layers by 0.13 eV (7.0%), where the percentages are of those energies' mean size.", "method": "Plane-wave PAW DFT in our DFT code. rev-vdW-DF2 made the structures and vibrations, from starts that learned potentials proposed, and r²SCAN+rVV10, optB88-vdW and RPBE are single points on those structures. optB88-vdW is close kin to rev-vdW-DF2, so their agreement shows little, and RPBE has no dispersion, so it binds large fragments too weakly. A star marks what is adsorbed. Each fragment is alone in its cell on a clean face, where a film that grows is crowded and rough. Energies are electronic, with no zero-point energy unless they say so. The slab is Ru80, with its lowest 40 atoms held, in a cell of 1.35 nm² by 25 Å, with a dipole correction. Its k-mesh is 2×2 shifted for structures and 3×3 for energies, which are extrapolated from a Gaussian smearing of 0.2 eV. Each energy had a search for lower electronic states. rev-vdW-DF2's also tested for a magnet, and the other methods have spin only where it found one. Wavenumbers are with the slab held still, so by the reduced mass the stretch of a bond to one of its atoms is too low, by up to about half where that atom is much the lighter. Reactants and products are each at their lowest found, and apart, from runs that aren't among those timed here. Atoms count as bonded within 1.22 times the sum of their covalent radii plus 0.1 Å, and hollows of different stacking aren't told apart.", "search": "The learned potential PET-MAD began 18 scans and 40 guesses with the bonds half made, and refined the lowest, which it also tried at 24 other places. Another learned potential climbed from 32 copies of the lowest tops. DFT tried 2 of the lowest paths, and a lower one may exist. Moves between sites and conformers are taken to be faster than the step. One calculator jumped between all these structures, which is the likely cause of any warning on its trajectory's energy.", "known_errors": ["Against 15 barriers of small molecules on Ru, Rh, Ir and NiAl, derived from measurements (three are those of functionals that match molecular beams, one of them RPBE), the mean absolute error was 0.41 eV (46% of the mean size) in rev-vdW-DF2, 0.50 (55%) in r²SCAN+rVV10, 0.35 (39%) in optB88-vdW and 0.16 (18%) in RPBE. On average rev-vdW-DF2 put the 7 from the gas 0.56 eV (77%) too low, the 5 splittings on the surface 0.29 eV (31%) too low and the 3 recombinations 0.28 eV (22%) too high. In rev-vdW-DF2, 29 differences between them of over 0.2 eV (0.87 on average) were 58% off, and 86% had the right sign. So rev-vdW-DF2 missed our pass mark (0.2 eV and 25%, with differences under 50% off and 85% right in sign). RPBE met it. Trends between faces are barely tested. No measured case had a halogen, a precursor or a large ligand, or was on Mo or a silicide.", "A random 162 steps were searched again on PET-MAD alone, about three times as hard and from another seed. In rev-vdW-DF2 its top was over 0.1 eV lower (about 14% of a typical barrier) in 24, and that much higher in 11. Only 10 of the lower ones were converged saddles that lead to the products, and those were at most 0.5 eV lower.", "As a test of the program alone, VASP made r²SCAN+rVV10 single points on the same structures for 1099 steps of smaller fragments without spin. Its barriers differed from our DFT code's by a mean 0.004 eV (0.6% of their mean size), and by at most 0.03."], "outcome": "The top is a saddle that was converged on DFT's forces, with a negative curvature along its mode. DFT relaxations from its two sides gave the structures before and after it. Those could stop at 0.05 eV/Å, so either may be a shelf and no true minimum.", "top_above_the_reactants_eV": {"rev-vdW-DF2": 0.18, "r²SCAN+rVV10": 0.25, "optB88-vdW": 0.16, "RPBE": 0.09, "range": "0.16 eV, 94% of their mean size (0.09 eV without RPBE)"}, "reaction_energy_eV": {"rev-vdW-DF2": -1.45, "r²SCAN+rVV10": -1.53, "optB88-vdW": -1.44, "RPBE": -1.69, "range": "0.25 eV, 16% of their mean size (0.09 eV without RPBE)", "signs": "agree"}, "rates": {"about": "By transition-state theory, at kT/h over the highest in free energy of the top and the two sides, with no tunnelling, diffusion or count of equivalent paths. Where two fragments meet, a constant is per site, and is to be multiplied by both coverages. The adsorbate's atoms vibrate harmonically on a rigid slab, with imaginary modes and those under 50 cm⁻¹ raised to that, which understates the entropy of what is loosely bound.", "°C": [200, 300, 400], "forward": {"rev-vdW-DF2_zero_point_change_to_the_top_eV": -0.02, "rev-vdW-DF2_prefactor_over_the_top_at_300_°C_per_s": "2.6e+13", "log10_rate_constant_per_s": {"rev-vdW-DF2": [11.7, 12.0, 12.3], "r²SCAN+rVV10": [10.9, 11.4, 11.8], "optB88-vdW": [11.9, 12.2, 12.4], "RPBE": [12.6, 12.8, 12.9], "range": [1.7, 1.4, 1.1], "range_without_RPBE": [1.0, 0.8, 0.6]}}, "backward": {"rev-vdW-DF2_zero_point_change_to_the_top_eV": 0.02, "rev-vdW-DF2_prefactor_over_the_top_at_300_°C_per_s": "2.1e+12", "log10_rate_constant_per_s": {"rev-vdW-DF2": [-5.2, -2.2, 0.0], "r²SCAN+rVV10": [-6.8, -3.4, -1.1], "optB88-vdW": [-4.9, -1.9, 0.2], "RPBE": [-6.9, -3.5, -1.2], "range": [2.0, 1.6, 1.4], "range_without_RPBE": [1.9, 1.5, 1.3]}}}, "in_rev-vdW-DF2": {"apart": {"cyclo[C(CH2CH3)CH(O)CHCHCHCH]*": "C to 1 Ru (×5); O to 2 Ru", "PhEt*": "C to 1 Ru (×4)", "O*": "O to 2 Ru"}, "along_the_path": {"before": {"eV_against_the_top_on_the_structures_mesh": -0.05, "parting_C17–O19_Å": 1.52, "bonded": "C to 1 Ru (×4); O to 3 Ru"}, "top": {"eV_against_the_top_on_the_structures_mesh": 0.0, "parting_C17–O19_Å": 1.74, "bonded": "C to 1 Ru (×4); O to 3 Ru"}, "after": {"eV_against_the_top_on_the_structures_mesh": -1.09, "parting_C17–O19_Å": 3.08, "bonded": "C to 1 Ru (×6); O to 3 Ru"}}, "at_the_top": {"bonds_to_the_slab_Å": {"C8–Ru(s)": [2.19], "C9–Ru(s)": [2.15], "C13–Ru(s)": [2.16], "C15–Ru(s)": [2.21], "O19–Ru(s)": [2.03, 2.1, 2.12]}, "own_bonds_Å": {"C1–C5": 1.53, "C5–C8": 1.51, "C8–C9": 1.45, "C9–C11": 1.43, "C11–C13": 1.42, "C13–C15": 1.44, "C8–C17": 1.48, "C15–C17": 1.47, "C17–O19": 1.74}, "bader_charge_e": -0.88, "bader_charges_e": {"C1": 0.03, "C5": 0.06, "C8": -0.09, "C9": -0.12, "C11": -0.07, "C13": -0.11, "C15": -0.11, "C17": 0.2, "O19": -0.87}, "work_function_eV": {"clean": 4.87, "with_it": 4.19}, "d_band_centre_of_the_bonded_atoms_when_clean_eV": -1.45, "largest_move_of_a_slab_atom_Å": 0.1, "wavenumbers_cm-1": "334i 36 68 100 141 159 213 224 236 320 341 362 404 436 487 509 553 567 662 722 754 761 763 840 861 903 943 949 968 1030 1042 1104 1117 1131 1142 1209 1271 1283 1306 1342 1355 1384 1397 1423 1427 1442 1445 2778 2918 2937 2967 3001 3012 3053 3066 3073 3082", "structure_Å": "C1 0.00 0.00 3.72; H2 -0.62 0.86 4.01; H3 0.93 0.02 4.31; H4 -0.55 -0.91 3.99; C5 0.30 0.04 2.22; H6 0.83 0.99 1.97; H7 -0.64 0.08 1.63; C8 1.14 -1.13 1.75; C9 2.57 -1.11 2.00; H10 3.03 -0.21 2.42; C11 3.32 -2.33 2.00; H12 4.40 -2.28 2.18; C13 2.67 -3.59 2.07; H14 3.20 -4.46 2.45; C15 1.28 -3.66 1.71; H16 0.75 -4.59 1.89; C17 0.46 -2.44 1.64; H18 -0.50 -2.50 2.17; O19 -0.30 -2.51 0.08; Ru(s) 2.26 -0.88 -0.12; Ru(s) 2.57 -3.61 -0.09; Ru(s) 0.28 -3.85 -1.46; Ru(s) -0.02 -1.11 -1.47; Ru(s) -2.17 -2.73 -0.69"}}, "run_times": ["a search for a fragment's poses with the learned potential PET-MAD (99 atoms): 1,170 s on 16 vCPUs (Intel Xeon).", "a search for a step's saddles with the learned potential PET-MAD (99 atoms): 550 s on 16 vCPUs (Intel Xeon).", "rev-vdW-DF2 search for a saddle and its ends in our DFT code, with the learned potential PET-MAD choosing the steps (99 atoms): 1,311 s on 16 vCPUs (AMD EPYC).", "rev-vdW-DF2 relaxation of a slab in our DFT code (80 atoms): 45 s on 16 vCPUs (AMD EPYC).", "rev-vdW-DF2 single point on a slab in our DFT code, with a search for lower electronic states, 3 runs (80 to 99 atoms): 31 to 484 s each on 16 vCPUs (AMD EPYC).", "r²SCAN+rVV10 single point on a slab in our DFT code, with a search for lower electronic states, 2 runs (80 to 99 atoms): 170 to 399 s each on 16 vCPUs (AMD EPYC, Intel Xeon).", "optB88-vdW single point on a slab in our DFT code, with a search for lower electronic states, 2 runs (80 to 99 atoms): 45 to 161 s each on 16 vCPUs (AMD EPYC, Intel Xeon).", "RPBE single point on a slab in our DFT code, with a search for lower electronic states, 2 runs (80 to 99 atoms): 39 to 165 s each on 16 vCPUs (AMD EPYC, Intel Xeon).", "searches for saddles and their ends with a learned potential, and not DFT (99 atoms): 13 s on one shared H100.", "rev-vdW-DF2 force constants of an adsorbate by finite differences in our DFT code, 4 runs (99 atoms): 640 to 1,013 s each on 16 vCPUs (AMD EPYC, Intel Xeon)."]}